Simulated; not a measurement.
{"formula": "InSiS3", "space_group": "P-31m", "property": "Seebeck coefficient against doping and temperature", "of": {"carriers": "holes"}, "method": {"name": "Boltzmann equation at a constant relaxation time, on HSE06's bands with spin–orbit coupling, as our own script fitted them to its levels and r²SCAN's", "program": "The DFT code and BoltzTraP2 26.3.1"}, "notes": ["BoltzTraP2 interpolated the bands from 167 k-points that symmetry leaves distinct, and misses further points near the edges by about 2 meV.", "Each mass is that of one parabolic band with as many holes and the same conductivity or Seebeck coefficient.", "The values without an axis are for grains of all orientations side by side.", "While one sign of carrier conducts, the coefficient depends on how the relaxation time changes with energy, and not on its length. The second set of values has scattering in proportion to the density of states, which in doped crystals missed measurements by more, nearly always falling short, and sometimes had the wrong sign.", "The highest power factor is sought among the dopings of 10¹⁷ to 10²¹ per cm³ that give the coefficient the carriers' own sign, and leave the Fermi level within 0.5 eV of the gap.", "Doping only moves the Fermi level in the static crystal's bands, which is crude at 10²¹ per cm³. Phonon drag and polarons are left out, and whether the crystal can be so doped or so heated isn't calculated.", "The remaining notes are on the crystal's structure and ground state.", "The gap in r²SCAN+rVV10 is typically 20 to 30% too narrow, by our tests."], "caution": "Some of these results are doubtful; see the notes after them.", "structure": {"cell": {"a": 6.209, "c": 6.546}, "sites": [["In", "2c", "1/3", "2/3", 0], ["Si", "2e", 0, 0, 0.1721], ["S", "6k", 0.3324, 0, 0.2568]], "relaxed_in": "r²SCAN+rVV10", "starting_structure": "a calculated one from the Alexandria database"}, "values": {"net_doping_per_cm3": [1e+18, 1e+19, 1e+20, 1e+21], "seebeck_coefficient_microvolt_per_K": {"300 K": [630, 432, 236, 69], "600 K": [700, 502, 304, 116], "900 K": [737, 539, 341, 146]}, "seebeck_coefficient_with_scattering_by_density_of_states_microvolt_per_K": {"300 K": [608, 410, 213, 49], "600 K": [672, 473, 276, 89], "900 K": [708, 510, 312, 119]}, "seebeck_coefficient_by_axis_microvolt_per_K": {"a": {"300 K": [656, 458, 260, 84], "600 K": [727, 529, 330, 138], "900 K": [764, 566, 367, 170]}, "c": {"300 K": [616, 418, 222, 54], "600 K": [679, 481, 283, 92], "900 K": [711, 513, 314, 117]}}, "conductivity_over_relaxation_time_1e18_per_ohm_m_s": {"300 K": [0.023, 0.23, 2.3, 22], "600 K": [0.022, 0.22, 2.2, 21], "900 K": [0.021, 0.21, 2.0, 19]}, "conductivity_over_relaxation_time_by_axis_1e18_per_ohm_m_s": {"a": {"300 K": [0.012, 0.12, 1.3, 16], "600 K": [0.015, 0.15, 1.5, 16], "900 K": [0.015, 0.15, 1.5, 16]}, "c": {"300 K": [0.045, 0.44, 4.4, 35], "600 K": [0.038, 0.38, 3.7, 30], "900 K": [0.031, 0.31, 3.1, 25]}}, "fermi_level_below_the_valence_band_top_eV": {"300 K": [-0.13, -0.07, -0.01, 0.12], "600 K": [-0.31, -0.19, -0.07, 0.1], "900 K": [-0.51, -0.33, -0.14, 0.08]}, "conductivity_mass_in_electron_masses": {"300 K": [1.2, 1.2, 1.2, 1.3], "600 K": [1.3, 1.3, 1.3, 1.4], "900 K": [1.4, 1.4, 1.4, 1.5]}, "seebeck_mass_in_electron_masses": {"300 K": [2.9, 2.9, 2.8, 2.3], "600 K": [2.5, 2.5, 2.4, 2.2], "900 K": [2.2, 2.2, 2.2, 2.0]}, "highest_power_factor_over_relaxation_time_1e10_W_per_m_K2_s": {"300 K": 15, "600 K": 31, "900 K": 42}, "doping_at_that_power_factor_per_cm3": {"300 K": 3e+20, "600 K": 5e+20, "900 K": 7e+20}, "seebeck_coefficient_at_that_power_factor_microvolt_per_K": {"300 K": 152, "600 K": 166, "900 K": 178}, "gap_of_these_bands_eV": 2.11}, "ground_state": {"method": "r²SCAN+rVV10", "program": "dft", "energy_above_hull_meV_per_atom": 0, "magnetic_order": "none"}, "notes_on_the_results": {"notes": ["The bands are r²SCAN's, corrected by a fit to HSE06's own levels at 49 k-points. Near the edges the fit misses a point that is left out of it by about 2 meV, on average.", "The bands have a gap of 2.11 eV, against a gap of 1.66 eV in r²SCAN with spin–orbit coupling.", "Within 0.3 eV of their top, the valence bands have maxima at a point near k = (0.38, 0.25, 0.17) (2 valleys). Here k is in the reciprocal axes of the conventional cell. Valleys with a barrier of under 15 meV between them count as one."], "on_the_method": {"known_error": "In our only tests with gaps over 1 eV in r²SCAN, on three oxides and TiCoSb, whose gaps reach 2.2 eV, it fell short of all 14 measured coefficients, typically by a third."}}, "run_times": {"this_property": ["r²SCAN single point, 2 runs (10 atoms): 8 s (192 k-points) and 10 s (4×4×4 k-mesh) on 4 vCPUs.", "r²SCAN single point with band energies, 3 runs (10 atoms, 4×4×4 k-mesh): from 5 s (bands at 33 k-points) to 24 s (bands at 27 k-points) on 4 vCPUs, summing to 49 s.", "r²SCAN+SOC single point with band energies, 5 runs (10 atoms, 4×4×4 k-mesh): from 8 s (bands at 7 k-points) to 24 s (bands at 129 k-points) on 16 vCPUs (AMD EPYC), summing to 67 s.", "Gaussian-process model of a hybrid's correction to the bands, 3 runs: 1 to 2 s each on 4 vCPUs (AMD EPYC), summing to 4 s.", "HSE06+SOC single point with band energies, 2 runs (10 atoms, 3×3×3 k-mesh, light settings): 96 s (bands at 19 k-points) and 1.7 min (bands at 23 k-points) on 16 vCPUs (AMD EPYC).", "BoltzTraP2, band interpolation and Boltzmann transport (10 atoms, 7 bands, 167 irreducible k-points): 4 s on 4 vCPUs (AMD EPYC).", "BoltzTraP2, band interpolation and search for valleys (10 atoms, 7 bands, 167 irreducible k-points): 2 s on 4 vCPUs (AMD EPYC).", "Together these used 76 vCPU-minutes."]}}